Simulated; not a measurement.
{"formula": "Ba3CoNb2O9", "space_group": "P-3m1", "property": "surface energy and band edges", "of": {"face": "(0 0 0 1)", "termination": "half a plane of Co, with BaO3 at 1.23 Å beneath it as cut"}, "method": {"name": "r²SCAN+U (U = 2.3 eV on Co) on a slab", "program": "dft", "known_error": "Magnets with a gap are untested, and on ten faces of other crystals ionisation energies were on average 0.8 eV too low in r²SCAN and 0.4 eV off in HSE06, and up to 1.7 and 1.1 too low. No slab in those tests had a U."}, "notes": ["The slab was started in the crystal's magnetic order, and no other was tried at the face.", "The band edges are the crystal's own, and leave out the face's states in the gap.", "The moments are sizes, for each element's outermost atoms, however deep those lie. Each is within a sphere whose radius is about 0.4 of its atom's shortest bond, so a change in that bond at the face changes the value by that alone.", "The cut leaves half of one plane on each side, and a face that ends in a whole plane can have very different values.", "The cut breaks 20.7 Ba–O (2.91 Å) and 10.4 Co–O (2.13 Å) bonds per nm², for the two new faces together.", "In the slab's middle, the orbitals that have a U started from the crystal's own filling. Near its faces they went on from a thinner slab's, which had started from that too. The free atoms were slightly shaken. The outer ions' other fillings weren't searched, and one may lie lower.", "The slab is bare and stoichiometric. A learned potential (PET-OMat) chose its cut and starting positions, from which r²SCAN+U relaxed it, with its middle held. A reconstruction may have been missed.", "The remaining notes are on the crystal's structure and ground state.", "In our tests on oxides, the gap in r²SCAN with a U missed measured ones by 0.5 eV on average, and was about as often too wide as too narrow.", "r²SCAN+U can choose the wrong magnetic order, or give one to a crystal that really has none."], "structure": {"cell": {"a": 5.783, "c": 7.114}, "sites": [["Ba", "1a", 0, 0, 0], ["Ba", "2d", "1/3", "2/3", 0.3357], ["Co", "1b", 0, 0, 0.5], ["Nb", "2d", "1/3", "2/3", 0.8227], ["O", "3e", 0.5, 0, 0], ["O", "6i", 0.1722, 0.8278, 0.6753]], "relaxed_in": "r²SCAN+U (U = 2.3 eV on Co)", "starting_structure": "a calculated one from the Materials Project", "slab": {"atoms": 90, "thickness_A": 21.3, "surface_cell": {"a": 5.78, "b": 10.02, "gamma": 90.0}}}, "values": {"surface_energy_J_per_m2": 1.07, "ionisation_energy_eV": 3.97, "electron_affinity_eV": 1.43, "gap_at_face_eV": 2.27, "empty_surface_states_below_conduction_bottom_eV": 0.27, "tensile_surface_stress_averaged_over_directions_N_per_m": -1.3, "outer_atoms_move_out_from_slab_middle_A": {"Co": -0.54}, "moment_within_spheres_of_topmost_atoms_μB": {"Co": 2.31}, "their_moment_within_spheres_in_the_crystal_μB": {"Co": 2.65}}, "ground_state": {"method": "r²SCAN+U", "program": "dft", "energy_above_hull_meV_per_atom": 0, "magnetic_order": "antiferromagnetic"}, "notes_on_the_results": {"notes": ["A calculation of the band edges in HSE06 failed."]}, "run_times": {"this_property": ["The learned potential PET-OMat, first guess at the structure, which DFT may not use (30 atoms): 8 s on 4 vCPUs (Intel Xeon).", "The learned potential PET-OMat, screening and relaxations of candidate slabs, 4 runs: from 87 s (at most 96 atoms, 1 face) to 4.5 min (at most 200 atoms, 4 faces) on 16 vCPUs, summing to 12 min.", "r²SCAN+U relaxation in a fixed cell, 9 runs (spin-polarised): from 69 s (30 atoms, 32 k-points, 6 steps) to 22 min (150 atoms, 4 k-points, cell with vacuum, 9 steps) on 16 vCPUs (AMD EPYC), summing to 56 min.", "r²SCAN+U single point, 13 runs (spin-polarised): from 13 s (30 atoms, 40 k-points) to 11 min (150 atoms, 6 k-points, cell with vacuum) on 16 vCPUs (AMD EPYC), summing to 36 min.", "r²SCAN+U single point with band energies, 4 runs (spin-polarised): from 9 s (30 atoms, 18 k-points, bands at 1 k-point) to 12 min (150 atoms, 6 k-points, bands at 14 k-points, cell with vacuum) on 16 vCPUs (AMD EPYC), summing to 28 min.", "HSE06 single point with band energies (30 atoms, 18 k-points, bands at 4 k-points, spin-polarised): 72 s on 16 vCPUs (AMD EPYC).", "HSE06 single point, with its SCF unconverged, 2 runs (60 atoms, 6 k-points, spin-polarised, cell with vacuum): 14 to 26 min each on 16 vCPUs (AMD EPYC).", "HSE06 single point, with its SCF unconverged (90 atoms, 4 k-points, spin-polarised, cell with vacuum): 50 min on 32 vCPUs (Intel Xeon).", "HSE06 single point (90 atoms, 4 k-points, spin-polarised, cell with vacuum): 15 h on 32 vCPUs (Intel Xeon).", "HSE06 single point (60 atoms, 3 k-points, spin-polarised, cell with vacuum): 84 min on 16 vCPUs (AMD EPYC).", "Together these used 580 vCPU-hours.", "These runs were for 3 cuts of its faces together."]}}